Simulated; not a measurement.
{"formula": "Zr2AlSi", "space_group": "P2_1/m", "property": "electric field gradients and quadrupole couplings", "method": {"name": "r²SCAN", "program": "dft", "known_error": "In our tests on 74 crystals, 83 quadrupole couplings of various elements lay typically 10% from the measured ones, and within 25% four times in five, though small ones can be far off."}, "notes": ["The gradients are for atoms at rest. Vzz is the tensor's principal value of largest size. A coupling is the size of eQVzz/h, for the isotope's tabulated quadrupole moment Q (Stone, IAEA, INDC(NDS)-0833, 2021). A site's number counts its element's sites in the structure's order."], "caution": "Some of these results are doubtful; see the notes after them.", "structure": {"cell": {"a": 5.445, "b": 3.822, "c": 7.702, "beta": 110.23}, "sites": [["Zr", "2e", 0.2012, 0.25, 0.4221], ["Zr", "2e", 0.7274, 0.25, 0.933], ["Al", "2e", 0.624, 0.25, 0.2887], ["Si", "2e", 0.1382, 0.25, 0.7916]], "relaxed_in": "r²SCAN", "starting_structure": "a calculated one from the Alexandria database"}, "values": {"sites": {"Zr1": {"Vzz_1e21_V_per_m2": -2.52, "asymmetry": 0.42, "isotope": "91Zr", "quadrupole_coupling_size_MHz": 10.7, "highest_NQR_line_MHz": 3.12}, "Zr2": {"Vzz_1e21_V_per_m2": 1.41, "asymmetry": 0.03, "isotope": "91Zr", "quadrupole_coupling_size_MHz": 5.99, "highest_NQR_line_MHz": 1.8}, "Al": {"Vzz_1e21_V_per_m2": 1.26, "asymmetry": 0.62, "Vzz_axis": "along b", "isotope": "27Al", "quadrupole_coupling_size_MHz": 4.45, "highest_NQR_line_MHz": 1.25}, "Si": {"Vzz_1e21_V_per_m2": 0.58, "asymmetry": 0.46}}}, "ground_state": {"method": "r²SCAN", "program": "dft", "energy_above_hull_meV_per_atom": 23, "magnetic_order": "none"}, "notes_on_the_results": {"notes": ["By Löwdin's projections, Al's p orbital along the axis of Vzz holds 0.73 electrons, and the two across it 0.87 each on average. These counts move charge from anions to cations, so they compare only between sites with like neighbours, and to about 0.03 electron. In our tests an imbalance of under 0.2 electron followed the gradient poorly.", "At Zr1, Zr2 and Si, a coarser mesh of k-points may change the gradient by up to a quarter, or by 0.04 × 10²¹ V/m² where it is small."]}, "run_times": {"this_property": ["r²SCAN single point with electric field gradients, 2 runs (8 atoms): 9 s (1,260 k-points) and 18 s (2,574 k-points) on 16 vCPUs (AMD EPYC).", "r²SCAN single point (8 atoms, 616 k-points): 12 s on 16 vCPUs (AMD EPYC).", "Together these used 10 vCPU-minutes."]}}